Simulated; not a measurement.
{"series": "dissociative adsorption, as the site changes (reaction: NH₃(g) → NH₂* + H*; crystal: Si; face: (110); cover of the other sites: H)", "what_changes": "the site", "about": "These values are gathered from the members' own records, and the series may have further members that aren't given here. A pair of members is compared in the methods that have both. The methods disagree on it if two put it in opposite orders, each by more than any stated margin, and it's otherwise too close to tell if one is within that margin. Signs are counted likewise. A percentage is null where the mean size is within the margin. Agreement between methods doesn't show that they're right.", "quantities": [{"quantity": "the barrier from the lowest earlier minimum on the surface to the saddle, in eV", "methods_and_checks": [{"for": ["at two bonded surface atoms (bare Si and bare Si)"], "about": "Plane-wave PAW DFT on slabs in the DFT code, with no zero-point terms. A learned potential proposed the structures, r²SCAN+rVV10 converged them, and any other method is a single point on those. This sort of step missed our check against measurements. Against 3 measured activation energies of hydrides' and HCl's sticking on Si(001) and Ge(001), with zero-point terms added and the lowest of our mechanisms for each, r²SCAN+rVV10 was off by 0.33 eV on average (98% of their mean size), and too low in each. On the same structures the error was 0.26 eV (77%) in HSE06-D3(BJ), 0.21 eV (62%) in rev-vdW-DF2, 0.19 eV (57%) in RPBE. An apparent activation energy of sticking is only a rough measure of the saddle's energy from the gas. RPBE has no dispersion term, so can put a state that dispersion binds, as it does a large adsorbed molecule, far too high. The methods' agreement is therefore also counted without it. A value “on a cluster” is a hybrid's on the slab, corrected to the named method on a cluster that is cut from it, and so isn't independent of that hybrid's."}, {"for": ["at two top atoms that face each other across a trough (bare Si and bare Si)"], "about": "Plane-wave PAW DFT on slabs in the DFT code, with no zero-point terms. A learned potential proposed the structures, r²SCAN+rVV10 converged them, and any other method is a single point on those. This sort of step missed our check against measurements. Against 3 measured activation energies of hydrides' and HCl's sticking on Si(001) and Ge(001), with zero-point terms added and the lowest of our mechanisms for each, r²SCAN+rVV10 was off by 0.33 eV on average (98% of their mean size), and too low in each. On the same structures the error was 0.26 eV (77%) in HSE06-D3(BJ), 0.21 eV (62%) in rev-vdW-DF2, 0.19 eV (57%) in RPBE. An apparent activation energy of sticking is only a rough measure of the saddle's energy from the gas. RPBE has no dispersion term, so can put a state that dispersion binds, as it does a large adsorbed molecule, far too high. The methods' agreement is therefore also counted without it."}], "members": [{"member": "at two bonded surface atoms (bare Si and bare Si)", "r²SCAN+rVV10": 1.02, "CCSD(T) on a cluster": 1.22, "HSE06-D3(BJ)": 1.16, "rev-vdW-DF2": 1.01, "RPBE": 1.0, "ωB97M-V on a cluster": 1.28}, {"member": "at two top atoms that face each other across a trough (bare Si and bare Si)", "r²SCAN+rVV10": 0.18, "HSE06-D3(BJ)": 0.28, "rev-vdW-DF2": 0.17, "RPBE": 0.17, "ωB97M-V": 0.35}], "agreement": {"margin": 0.03, "all methods but CCSD(T) on a cluster and RPBE and ωB97M-V on a cluster": {"on_each_member's_sign": {"agree": 2, "disagree": 0}, "on_each_pair's_order": {"agree": 1, "disagree": 0}}, "all methods": {"on_each_member's_sign": {"agree": 2, "disagree": 0}, "on_each_pair's_order": {"agree": 1, "disagree": 0}}, "HSE06-D3(BJ) against r²SCAN+rVV10": {"on_each_member's_sign": {"agree": 2, "disagree": 0}, "on_each_pair's_order": {"agree": 1, "disagree": 0}, "mean_difference": 0.12, "mean_absolute_difference_as_percent_of_the_mean_size": 20.0, "mean_absolute_difference_in_changes_between_members_as_percent_of_their_mean_size": 4.8}, "rev-vdW-DF2 against r²SCAN+rVV10": {"on_each_member's_sign": {"agree": 2, "disagree": 0}, "on_each_pair's_order": {"agree": 1, "disagree": 0}, "mean_difference": -0.01, "mean_absolute_difference_as_percent_of_the_mean_size": 1.7, "mean_absolute_difference_in_changes_between_members_as_percent_of_their_mean_size": 0.0}, "RPBE against r²SCAN+rVV10": {"on_each_member's_sign": {"agree": 2, "disagree": 0}, "on_each_pair's_order": {"agree": 1, "disagree": 0}, "mean_difference": -0.015, "mean_absolute_difference_as_percent_of_the_mean_size": 2.5, "mean_absolute_difference_in_changes_between_members_as_percent_of_their_mean_size": 1.2}}}, {"quantity": "the largest rise on the whole way from the reactants to the products, any desorption included, in eV", "methods_and_checks": [{"for": ["at two bonded surface atoms (bare Si and bare Si)"], "about": "Plane-wave PAW DFT on slabs in the DFT code, with no zero-point terms. A learned potential proposed the structures, r²SCAN+rVV10 converged them, and any other method is a single point on those. This sort of step missed our check against measurements. Against 3 measured activation energies of hydrides' and HCl's sticking on Si(001) and Ge(001), with zero-point terms added and the lowest of our mechanisms for each, r²SCAN+rVV10 was off by 0.33 eV on average (98% of their mean size), and too low in each. On the same structures the error was 0.26 eV (77%) in HSE06-D3(BJ), 0.21 eV (62%) in rev-vdW-DF2, 0.19 eV (57%) in RPBE. An apparent activation energy of sticking is only a rough measure of the saddle's energy from the gas. RPBE has no dispersion term, so can put a state that dispersion binds, as it does a large adsorbed molecule, far too high. The methods' agreement is therefore also counted without it. A value “on a cluster” is a hybrid's on the slab, corrected to the named method on a cluster that is cut from it, and so isn't independent of that hybrid's."}, {"for": ["at two top atoms that face each other across a trough (bare Si and bare Si)"], "about": "Plane-wave PAW DFT on slabs in the DFT code, with no zero-point terms. A learned potential proposed the structures, r²SCAN+rVV10 converged them, and any other method is a single point on those. This sort of step missed our check against measurements. Against 3 measured activation energies of hydrides' and HCl's sticking on Si(001) and Ge(001), with zero-point terms added and the lowest of our mechanisms for each, r²SCAN+rVV10 was off by 0.33 eV on average (98% of their mean size), and too low in each. On the same structures the error was 0.26 eV (77%) in HSE06-D3(BJ), 0.21 eV (62%) in rev-vdW-DF2, 0.19 eV (57%) in RPBE. An apparent activation energy of sticking is only a rough measure of the saddle's energy from the gas. RPBE has no dispersion term, so can put a state that dispersion binds, as it does a large adsorbed molecule, far too high. The methods' agreement is therefore also counted without it."}], "members": [{"member": "at two bonded surface atoms (bare Si and bare Si)", "r²SCAN+rVV10": 1.02, "CCSD(T) on a cluster": 1.22, "HSE06-D3(BJ)": 1.16, "rev-vdW-DF2": 1.01, "RPBE": 1.0, "ωB97M-V on a cluster": 1.28}, {"member": "at two top atoms that face each other across a trough (bare Si and bare Si)", "r²SCAN+rVV10": 0.18, "HSE06-D3(BJ)": 0.28, "rev-vdW-DF2": 0.17, "RPBE": 0.17, "ωB97M-V": 0.35}], "agreement": {"margin": 0.03, "all methods but CCSD(T) on a cluster and RPBE and ωB97M-V on a cluster": {"on_each_member's_sign": {"agree": 2, "disagree": 0}, "on_each_pair's_order": {"agree": 1, "disagree": 0}}, "all methods": {"on_each_member's_sign": {"agree": 2, "disagree": 0}, "on_each_pair's_order": {"agree": 1, "disagree": 0}}, "HSE06-D3(BJ) against r²SCAN+rVV10": {"on_each_member's_sign": {"agree": 2, "disagree": 0}, "on_each_pair's_order": {"agree": 1, "disagree": 0}, "mean_difference": 0.12, "mean_absolute_difference_as_percent_of_the_mean_size": 20.0, "mean_absolute_difference_in_changes_between_members_as_percent_of_their_mean_size": 4.8}, "rev-vdW-DF2 against r²SCAN+rVV10": {"on_each_member's_sign": {"agree": 2, "disagree": 0}, "on_each_pair's_order": {"agree": 1, "disagree": 0}, "mean_difference": -0.01, "mean_absolute_difference_as_percent_of_the_mean_size": 1.7, "mean_absolute_difference_in_changes_between_members_as_percent_of_their_mean_size": 0.0}, "RPBE against r²SCAN+rVV10": {"on_each_member's_sign": {"agree": 2, "disagree": 0}, "on_each_pair's_order": {"agree": 1, "disagree": 0}, "mean_difference": -0.015, "mean_absolute_difference_as_percent_of_the_mean_size": 2.5, "mean_absolute_difference_in_changes_between_members_as_percent_of_their_mean_size": 1.2}}}, {"quantity": "the saddle's energy from the gas, in eV", "methods_and_checks": [{"for": ["at two bonded surface atoms (bare Si and bare Si)"], "about": "Plane-wave PAW DFT on slabs in the DFT code, with no zero-point terms. A learned potential proposed the structures, r²SCAN+rVV10 converged them, and any other method is a single point on those. This sort of step missed our check against measurements. Against 3 measured activation energies of hydrides' and HCl's sticking on Si(001) and Ge(001), with zero-point terms added and the lowest of our mechanisms for each, r²SCAN+rVV10 was off by 0.33 eV on average (98% of their mean size), and too low in each. On the same structures the error was 0.26 eV (77%) in HSE06-D3(BJ), 0.21 eV (62%) in rev-vdW-DF2, 0.19 eV (57%) in RPBE. An apparent activation energy of sticking is only a rough measure of the saddle's energy from the gas. RPBE has no dispersion term, so can put a state that dispersion binds, as it does a large adsorbed molecule, far too high. The methods' agreement is therefore also counted without it. A value “on a cluster” is a hybrid's on the slab, corrected to the named method on a cluster that is cut from it, and so isn't independent of that hybrid's."}, {"for": ["at two top atoms that face each other across a trough (bare Si and bare Si)"], "about": "Plane-wave PAW DFT on slabs in the DFT code, with no zero-point terms. A learned potential proposed the structures, r²SCAN+rVV10 converged them, and any other method is a single point on those. This sort of step missed our check against measurements. Against 3 measured activation energies of hydrides' and HCl's sticking on Si(001) and Ge(001), with zero-point terms added and the lowest of our mechanisms for each, r²SCAN+rVV10 was off by 0.33 eV on average (98% of their mean size), and too low in each. On the same structures the error was 0.26 eV (77%) in HSE06-D3(BJ), 0.21 eV (62%) in rev-vdW-DF2, 0.19 eV (57%) in RPBE. An apparent activation energy of sticking is only a rough measure of the saddle's energy from the gas. RPBE has no dispersion term, so can put a state that dispersion binds, as it does a large adsorbed molecule, far too high. The methods' agreement is therefore also counted without it."}], "members": [{"member": "at two bonded surface atoms (bare Si and bare Si)", "r²SCAN+rVV10": -0.55, "CCSD(T) on a cluster": -0.3, "HSE06-D3(BJ)": -0.43, "rev-vdW-DF2": -0.42, "RPBE": 0.03, "ωB97M-V on a cluster": -0.32}, {"member": "at two top atoms that face each other across a trough (bare Si and bare Si)", "r²SCAN+rVV10": -1.43, "HSE06-D3(BJ)": -1.4, "rev-vdW-DF2": -1.5, "RPBE": -1.0, "ωB97M-V": -1.52}], "agreement": {"margin": 0.03, "all methods but CCSD(T) on a cluster and RPBE and ωB97M-V on a cluster": {"on_each_member's_sign": {"agree": 2, "disagree": 0}, "on_each_pair's_order": {"agree": 1, "disagree": 0}}, "all methods": {"on_each_member's_sign": {"agree": 1, "disagree": 0, "too_close_to_tell": 1}, "on_each_pair's_order": {"agree": 1, "disagree": 0}}, "HSE06-D3(BJ) against r²SCAN+rVV10": {"on_each_member's_sign": {"agree": 2, "disagree": 0}, "on_each_pair's_order": {"agree": 1, "disagree": 0}, "mean_difference": 0.075, "mean_absolute_difference_as_percent_of_the_mean_size": 7.6, "mean_absolute_difference_in_changes_between_members_as_percent_of_their_mean_size": 10.2}, "rev-vdW-DF2 against r²SCAN+rVV10": {"on_each_member's_sign": {"agree": 2, "disagree": 0}, "on_each_pair's_order": {"agree": 1, "disagree": 0}, "mean_difference": 0.03, "mean_absolute_difference_as_percent_of_the_mean_size": 10.1, "mean_absolute_difference_in_changes_between_members_as_percent_of_their_mean_size": 22.7}, "RPBE against r²SCAN+rVV10": {"on_each_member's_sign": {"agree": 1, "disagree": 0, "too_close_to_tell": 1}, "on_each_pair's_order": {"agree": 1, "disagree": 0}, "mean_difference": 0.505, "mean_absolute_difference_as_percent_of_the_mean_size": 51.0, "mean_absolute_difference_in_changes_between_members_as_percent_of_their_mean_size": 17.0}}}, {"quantity": "the adsorption energy, in eV", "methods_and_checks": [{"for": ["at two bonded surface atoms (bare Si and bare Si)"], "about": "Plane-wave PAW DFT on slabs in the DFT code, with no zero-point terms. A learned potential proposed the structures, r²SCAN+rVV10 converged them, and any other method is a single point on those. This sort of step missed our check against measurements. Against 3 measured activation energies of hydrides' and HCl's sticking on Si(001) and Ge(001), with zero-point terms added and the lowest of our mechanisms for each, r²SCAN+rVV10 was off by 0.33 eV on average (98% of their mean size), and too low in each. On the same structures the error was 0.26 eV (77%) in HSE06-D3(BJ), 0.21 eV (62%) in rev-vdW-DF2, 0.19 eV (57%) in RPBE. An apparent activation energy of sticking is only a rough measure of the saddle's energy from the gas. RPBE has no dispersion term, so can put a state that dispersion binds, as it does a large adsorbed molecule, far too high. The methods' agreement is therefore also counted without it. A value “on a cluster” is a hybrid's on the slab, corrected to the named method on a cluster that is cut from it, and so isn't independent of that hybrid's."}, {"for": ["at two top atoms that face each other across a trough (bare Si and bare Si)"], "about": "Plane-wave PAW DFT on slabs in the DFT code, with no zero-point terms. A learned potential proposed the structures, r²SCAN+rVV10 converged them, and any other method is a single point on those. This sort of step missed our check against measurements. Against 3 measured activation energies of hydrides' and HCl's sticking on Si(001) and Ge(001), with zero-point terms added and the lowest of our mechanisms for each, r²SCAN+rVV10 was off by 0.33 eV on average (98% of their mean size), and too low in each. On the same structures the error was 0.26 eV (77%) in HSE06-D3(BJ), 0.21 eV (62%) in rev-vdW-DF2, 0.19 eV (57%) in RPBE. An apparent activation energy of sticking is only a rough measure of the saddle's energy from the gas. RPBE has no dispersion term, so can put a state that dispersion binds, as it does a large adsorbed molecule, far too high. The methods' agreement is therefore also counted without it."}], "members": [{"member": "at two bonded surface atoms (bare Si and bare Si)", "r²SCAN+rVV10": -1.57, "CCSD(T) on a cluster": -1.52, "HSE06-D3(BJ)": -1.59, "rev-vdW-DF2": -1.43, "RPBE": -0.96, "ωB97M-V on a cluster": -1.6}, {"member": "at two top atoms that face each other across a trough (bare Si and bare Si)", "r²SCAN+rVV10": -1.61, "HSE06-D3(BJ)": -1.69, "rev-vdW-DF2": -1.67, "RPBE": -1.17, "ωB97M-V": -1.87}], "agreement": {"margin": 0.03, "all methods but CCSD(T) on a cluster and RPBE and ωB97M-V on a cluster": {"on_each_member's_sign": {"agree": 2, "disagree": 0}, "on_each_pair's_order": {"agree": 1, "disagree": 0}}, "all methods": {"on_each_member's_sign": {"agree": 2, "disagree": 0}, "on_each_pair's_order": {"agree": 1, "disagree": 0}}, "HSE06-D3(BJ) against r²SCAN+rVV10": {"on_each_member's_sign": {"agree": 2, "disagree": 0}, "on_each_pair's_order": {"agree": 1, "disagree": 0}, "mean_difference": -0.05, "mean_absolute_difference_as_percent_of_the_mean_size": 3.1, "mean_absolute_difference_in_changes_between_members_as_percent_of_their_mean_size": 150.0}, "rev-vdW-DF2 against r²SCAN+rVV10": {"on_each_member's_sign": {"agree": 2, "disagree": 0}, "on_each_pair's_order": {"agree": 1, "disagree": 0}, "mean_difference": 0.04, "mean_absolute_difference_as_percent_of_the_mean_size": 6.3, "mean_absolute_difference_in_changes_between_members_as_percent_of_their_mean_size": 500.0}, "RPBE against r²SCAN+rVV10": {"on_each_member's_sign": {"agree": 2, "disagree": 0}, "on_each_pair's_order": {"agree": 1, "disagree": 0}, "mean_difference": 0.525, "mean_absolute_difference_as_percent_of_the_mean_size": 33.0, "mean_absolute_difference_in_changes_between_members_as_percent_of_their_mean_size": 425.0}}}, {"quantity": "the reaction energy, in eV", "methods_and_checks": [{"for": ["at two bonded surface atoms (bare Si and bare Si)"], "about": "Plane-wave PAW DFT on slabs in the DFT code, with no zero-point terms. A learned potential proposed the structures, r²SCAN+rVV10 converged them, and any other method is a single point on those. This sort of step missed our check against measurements. Against 3 measured activation energies of hydrides' and HCl's sticking on Si(001) and Ge(001), with zero-point terms added and the lowest of our mechanisms for each, r²SCAN+rVV10 was off by 0.33 eV on average (98% of their mean size), and too low in each. On the same structures the error was 0.26 eV (77%) in HSE06-D3(BJ), 0.21 eV (62%) in rev-vdW-DF2, 0.19 eV (57%) in RPBE. An apparent activation energy of sticking is only a rough measure of the saddle's energy from the gas. RPBE has no dispersion term, so can put a state that dispersion binds, as it does a large adsorbed molecule, far too high. The methods' agreement is therefore also counted without it. A value “on a cluster” is a hybrid's on the slab, corrected to the named method on a cluster that is cut from it, and so isn't independent of that hybrid's."}, {"for": ["at two top atoms that face each other across a trough (bare Si and bare Si)"], "about": "Plane-wave PAW DFT on slabs in the DFT code, with no zero-point terms. A learned potential proposed the structures, r²SCAN+rVV10 converged them, and any other method is a single point on those. This sort of step missed our check against measurements. Against 3 measured activation energies of hydrides' and HCl's sticking on Si(001) and Ge(001), with zero-point terms added and the lowest of our mechanisms for each, r²SCAN+rVV10 was off by 0.33 eV on average (98% of their mean size), and too low in each. On the same structures the error was 0.26 eV (77%) in HSE06-D3(BJ), 0.21 eV (62%) in rev-vdW-DF2, 0.19 eV (57%) in RPBE. An apparent activation energy of sticking is only a rough measure of the saddle's energy from the gas. RPBE has no dispersion term, so can put a state that dispersion binds, as it does a large adsorbed molecule, far too high. The methods' agreement is therefore also counted without it."}], "members": [{"member": "at two bonded surface atoms (bare Si and bare Si)", "r²SCAN+rVV10": -2.51, "CCSD(T) on a cluster": -2.47, "HSE06-D3(BJ)": -2.4, "rev-vdW-DF2": -2.25, "RPBE": -1.83, "ωB97M-V on a cluster": -2.51}, {"member": "at two top atoms that face each other across a trough (bare Si and bare Si)", "r²SCAN+rVV10": -2.48, "HSE06-D3(BJ)": -2.46, "rev-vdW-DF2": -2.45, "RPBE": -1.96, "ωB97M-V": -2.87}], "agreement": {"margin": 0.03, "all methods but CCSD(T) on a cluster and RPBE and ωB97M-V on a cluster": {"on_each_member's_sign": {"agree": 2, "disagree": 0}, "on_each_pair's_order": {"agree": 0, "disagree": 0, "too_close_to_tell": 1}}, "all methods": {"on_each_member's_sign": {"agree": 2, "disagree": 0}, "on_each_pair's_order": {"agree": 0, "disagree": 0, "too_close_to_tell": 1}}, "HSE06-D3(BJ) against r²SCAN+rVV10": {"on_each_member's_sign": {"agree": 2, "disagree": 0}, "on_each_pair's_order": {"agree": 0, "disagree": 0, "too_close_to_tell": 1}, "mean_difference": 0.065, "mean_absolute_difference_as_percent_of_the_mean_size": 2.6, "mean_absolute_difference_in_changes_between_members_as_percent_of_their_mean_size": null}, "rev-vdW-DF2 against r²SCAN+rVV10": {"on_each_member's_sign": {"agree": 2, "disagree": 0}, "on_each_pair's_order": {"agree": 0, "disagree": 0, "too_close_to_tell": 1}, "mean_difference": 0.145, "mean_absolute_difference_as_percent_of_the_mean_size": 5.8, "mean_absolute_difference_in_changes_between_members_as_percent_of_their_mean_size": null}, "RPBE against r²SCAN+rVV10": {"on_each_member's_sign": {"agree": 2, "disagree": 0}, "on_each_pair's_order": {"agree": 0, "disagree": 0, "too_close_to_tell": 1}, "mean_difference": 0.6, "mean_absolute_difference_as_percent_of_the_mean_size": 24.0, "mean_absolute_difference_in_changes_between_members_as_percent_of_their_mean_size": null}}}]}